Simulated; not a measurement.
{"material": "amorphous B₀.₈Si₀.₂O₀.₆₄N₀.₆₄ on GaAs", "family": "amorphous insulators on silicon, germanium and other cubic channels", "design": {"channel": "GaAs", "host": "B", "guest": "Si", "share": 0.2, "nitrogen": 0.5}, "what": "one cell of amorphous B₀.₈Si₀.₂O₀.₆₄N₀.₆₄", "formula": "B49N39O39Si12", "method": "Quenched from the melt with the learned potential PET-MAD, which also gave the vibrations, and relaxed with its cell in r²SCAN (our DFT code). The gap with vibrations is from one snapshot, so its difference from the gap at rest is noisy. A gap is at Γ. It passes over one filled level for every 20 anions, and up to as many empty ones that are spread over fewer than ten atoms. The optical permittivity is from r²SCAN in VASP.", "check_against_measurements": {"summary": "This method failed its check, against internal photoemission from one group on 12 channels and photoemission from seven groups on silicon. Between channels, a change in the insulator's conduction edge over the channel's valence edge was 0.68 eV off (root mean square), where 0.5 was allowed and predicting no change gives 0.70. A change of insulator was 0.69 eV off for electrons, against 0.64, and 0.87 for holes, against 0.92. Without silica, both were about twice as far off as predicting no change. Against internal photoemission, the conduction edges of insulators other than silica lay 0.5 eV too low on silicon, on average, and 0.5 eV too high on germanium. Barriers for holes were 0.7 eV too high on average, and Al₂O₃'s and HfO₂'s on silicon 0.9 to 2.3 eV too high. Nine of the alloy channels weren't compared, SiGe among them. The channel's gap, which the barrier for electrons subtracts, is unchecked, as are the density, the permittivity and the bonds.", "properties": {}}, "caveats": ["By our own rule, a cell is partly crystallised if its cations' strongest Bragg peak is over half a perfect crystal's. Glassy ones have 0.15 to 0.4 of it, and some lie between.", "The hybrid's gaps of these glasses can miss those of real films by about 2 eV either way. Silica's is 9.9 eV against a measured 8.9 (Afanas'ev and Stesmans, 2000)."], "quench_ps": 13.8, "partly_crystallised": false, "density_g_cm3": 1.883, "optical_permittivity_zz": 2.543, "gap_ev": {"r2scan": 3.375, "hse06": 4.213, "dielectric_dependent_pbe0": 6.246, "dielectric_dependent_pbe0_with_vibrations": 6.676}, "cations": {"B": {"anions_around": 2.837, "median_bond_angstrom": 1.405}, "Si": {"anions_around": 4.0, "median_bond_angstrom": 1.673}}, "largest_force_left_ev_angstrom": 0.051, "structure_from_learned_potential": {"lattice_angstrom": [[12.052, 0.0, 0.0], [0.0, 12.052, 0.0], [0.0, 0.0, 12.052]], "sites_fractional": [["O", 0.9834, 0.5556, 0.335], ["N", 0.6809, 0.0248, 0.8192], ["B", 0.206, 0.2887, 0.9088], ["Si", 0.4562, 0.6703, 0.5742], ["B", 0.1063, 0.1901, 0.5258], ["B", 0.6966, 0.702, 0.8619], ["N", 0.8046, 0.1436, 0.3485], ["B", 0.8889, 0.9144, 0.0494], ["B", 0.5125, 0.0637, 0.3113], ["O", 0.2186, 0.2548, 0.8009], ["O", 0.5824, 0.9038, 0.1776], ["N", 0.1607, 0.9516, 0.9527], ["N", 0.327, 0.4116, 0.6842], ["B", 0.2646, 0.7255, 0.3976], ["O", 0.2483, 0.7758, 0.0879], ["Si", 0.886, 0.2298, 0.4186], ["N", 0.3615, 0.0193, 0.5721], ["N", 0.5742, 0.3544, 0.3568], ["B", 0.7531, 0.3921, 0.5066], ["O", 0.711, 0.8771, 0.539], ["B", 0.2852, 0.5863, 0.453], ["N", 0.4895, 0.108, 0.0576], ["O", 0.8471, 0.8878, 0.6795], ["B", 0.8911, 0.9781, 0.7302], ["N", 0.6694, 0.2196, 0.7298], ["B", 0.4364, 0.3807, 0.7322], ["N", 0.7474, 0.3748, 0.8686], ["O", 0.8774, 0.9862, 0.8437], ["N", 0.5152, 0.3376, 0.6481], ["B", 0.5101, 0.3524, 0.9402], ["B", 0.2945, 0.1219, 0.5559], ["N", 0.9155, 0.6142, 0.1153], ["B", 0.5378, 0.2152, 0.0695], ["O", 0.3529, 0.0252, 0.8613], ["B", 0.5567, 0.2723, 0.2794], ["N", 0.6608, 0.4549, 0.5529], ["N", 0.4229, 0.6887, 0.1716], ["B", 0.2523, 0.3001, 0.0895], ["O", 0.7926, 0.248, 0.0194], ["B", 0.6831, 0.5177, 0.4516], ["B", 0.7444, 0.2738, 0.799], ["N", 0.3663, 0.9626, 0.0781], ["O", 0.8725, 0.5258, 0.7565], ["O", 0.9353, 0.2868, 0.6972], ["O", 0.0357, 0.9022, 0.3569], ["N", 0.2956, 0.8095, 0.8464], ["B", 0.5079, 0.6514, 0.8036], ["B", 0.9663, 0.885, 0.4429], ["O", 0.1935, 0.1176, 0.5021], ["B", 0.7917, 0.0605, 0.8409], ["B", 0.978, 0.7141, 0.571], ["B", 0.1048, 0.8186, 0.3194], ["N", 0.7932, 0.4793, 0.4287], ["B", 0.4782, 0.0201, 0.617], ["N", 0.434, 0.7011, 0.7139], ["B", 0.0221, 0.371, 0.9426], ["Si", 0.023, 0.3689, 0.6293], ["B", 0.9088, 0.1832, 0.727], ["O", 0.1312, 0.3802, 0.9262], ["B", 0.7051, 0.302, 0.9642], ["O", 0.6234, 0.6623, 0.7861], ["O", 0.7127, 0.8617, 0.3035], ["O", 0.4148, 0.0657, 0.252], ["Si", 0.7104, 0.858, 0.1652], ["Si", 0.2468, 0.2959, 0.6766], ["O", 0.2121, 0.8191, 0.3636], ["O", 0.545, 0.9649, 0.3645], ["N", 0.5877, 0.1537, 0.3117], ["B", 0.3546, 0.476, 0.5907], ["B", 0.6306, 0.1044, 0.743], ["B", 0.874, 0.2315, 0.942], ["B", 0.2787, 0.9738, 0.638], ["O", 0.9679, 0.9942, 0.0376], ["O", 0.0654, 0.7378, 0.2493], ["Si", 0.0135, 0.6177, 0.2212], ["B", 0.5618, 0.4632, 0.3242], ["O", 0.9385, 0.3321, 0.3449], ["O", 0.7911, 0.9443, 0.1014], ["N", 0.8988, 0.9631, 0.5018], ["O", 0.3297, 0.2095, 0.614], ["B", 0.4519, 0.4987, 0.9227], ["Si", 0.238, 0.9133, 0.0674], ["B", 0.5511, 0.4383, 0.5917], ["O", 0.531, 0.9191, 0.6143], ["N", 0.4616, 0.3989, 0.8438], ["N", 0.1967, 0.9593, 0.7056], ["N", 0.9925, 0.1592, 0.4883], ["Si", 0.9257, 0.4552, 0.4016], ["B", 0.1591, 0.4434, 0.1542], ["B", 0.4208, 0.0502, 0.14], ["Si", 0.8294, 0.4972, 0.8796], ["O", 0.9042, 0.8079, 0.0142], ["O", 0.9845, 0.4364, 0.5217], ["N", 0.5241, 0.2906, 0.164], ["Si", 0.2437, 0.9381, 0.8365], ["B", 0.497, 0.404, 0.1341], ["O", 0.0537, 0.4667, 0.7162], ["O", 0.9641, 0.7735, 0.4819], ["B", 0.6379, 0.9157, 0.8691], ["N", 0.7758, 0.6288, 0.9246], ["B", 0.3578, 0.7545, 0.7792], ["N", 0.1302, 0.2854, 0.5954], ["N", 0.3447, 0.6893, 0.4831], ["B", 0.8133, 0.9066, 0.5711], ["Si", 0.4398, 0.0089, 0.9618], ["N", 0.5044, 0.4919, 0.2183], ["N", 0.2355, 0.3695, 0.1756], ["N", 0.4658, 0.5257, 0.5797], ["N", 0.0795, 0.5198, 0.1346], ["O", 0.5676, 0.7412, 0.5386], ["B", 0.9422, 0.0666, 0.5485], ["N", 0.8337, 0.1802, 0.8329], ["B", 0.9746, 0.5519, 0.711], ["N", 0.5368, 0.1121, 0.6672], ["O", 0.6987, 0.8192, 0.8775], ["B", 0.9798, 0.5284, 0.061], ["B", 0.5657, 0.2351, 0.6693], ["N", 0.4699, 0.4283, 0.023], ["N", 0.4634, 0.6083, 0.9], ["N", 0.5936, 0.2697, 0.9727], ["B", 0.3369, 0.7315, 0.1241], ["Si", 0.8297, 0.6958, 0.0396], ["O", 0.7257, 0.7359, 0.1163], ["N", 0.993, 0.6497, 0.6523], ["O", 0.2253, 0.6207, 0.3614], ["O", 0.277, 0.4905, 0.5073], ["O", 0.9799, 0.2636, 0.9454], ["O", 0.6062, 0.5563, 0.3779], ["O", 0.5376, 0.9244, 0.9186], ["O", 0.1321, 0.9558, 0.1411], ["N", 0.9475, 0.4665, 0.9651], ["B", 0.6028, 0.8457, 0.5653], ["N", 0.2617, 0.2401, 0.9995], ["B", 0.6078, 0.9071, 0.292], ["B", 0.4658, 0.5921, 0.1936], ["B", 0.699, 0.147, 0.3357], ["N", 0.9234, 0.0786, 0.6699], ["B", 0.0786, 0.9735, 0.0371], ["O", 0.8006, 0.29, 0.5142]]}, "structure_after_r2scan": {"lattice_angstrom": [[12.09, -0.519, -0.552], [-0.519, 11.663, -0.106], [-0.552, -0.106, 12.79]], "sites_fractional": [["O", 0.9671, 0.5696, 0.3473], ["N", 0.6818, 0.0217, 0.8089], ["B", 0.2085, 0.3333, 0.9352], ["Si", 0.4562, 0.6677, 0.5832], ["B", 0.0969, 0.2096, 0.5515], ["B", 0.7016, 0.7008, 0.8658], ["N", 0.7955, 0.1371, 0.3581], ["B", 0.9176, 0.9262, 0.0507], ["B", 0.5129, 0.0394, 0.2763], ["O", 0.2112, 0.3078, 0.8308], ["O", 0.6197, 0.9242, 0.1572], ["N", 0.1576, 0.9198, 0.9207], ["N", 0.3409, 0.4152, 0.6881], ["B", 0.2501, 0.7251, 0.4275], ["O", 0.2297, 0.7307, 0.0489], ["Si", 0.8743, 0.2349, 0.4324], ["N", 0.3376, 0.0262, 0.5822], ["N", 0.5967, 0.3492, 0.3267], ["B", 0.746, 0.3937, 0.5112], ["O", 0.69, 0.9097, 0.5355], ["B", 0.2707, 0.5785, 0.4674], ["N", 0.4902, 0.0898, 0.0344], ["O", 0.833, 0.8857, 0.6693], ["B", 0.8847, 0.9791, 0.7238], ["N", 0.6737, 0.2217, 0.7268], ["B", 0.4501, 0.379, 0.7295], ["N", 0.7564, 0.3736, 0.8723], ["O", 0.8778, 0.9854, 0.8308], ["N", 0.5141, 0.3347, 0.6472], ["B", 0.532, 0.3457, 0.9299], ["B", 0.2735, 0.1278, 0.599], ["N", 0.9117, 0.6193, 0.1292], ["B", 0.5468, 0.2016, 0.0517], ["O", 0.3468, 0.005, 0.8416], ["B", 0.5682, 0.2624, 0.2526], ["N", 0.6483, 0.4479, 0.5397], ["N", 0.3888, 0.6494, 0.1614], ["B", 0.2458, 0.3205, 0.1096], ["O", 0.808, 0.2343, 0.0029], ["B", 0.6787, 0.5163, 0.4498], ["B", 0.7538, 0.2778, 0.7983], ["N", 0.374, 0.9217, 0.0397], ["O", 0.881, 0.5363, 0.7794], ["O", 0.9277, 0.3029, 0.6954], ["O", 0.0287, 0.9072, 0.3868], ["N", 0.284, 0.7783, 0.8233], ["B", 0.5137, 0.6475, 0.8019], ["B", 0.9581, 0.8889, 0.4624], ["O", 0.179, 0.1375, 0.5327], ["B", 0.7972, 0.0602, 0.8301], ["B", 0.9697, 0.7284, 0.5939], ["B", 0.0963, 0.8266, 0.3545], ["N", 0.793, 0.4908, 0.4515], ["B", 0.4575, 0.0188, 0.6092], ["N", 0.4398, 0.6962, 0.7153], ["B", 0.0304, 0.4005, 0.9575], ["Si", 0.0225, 0.391, 0.642], ["B", 0.9074, 0.194, 0.7253], ["O", 0.1402, 0.4246, 0.9561], ["B", 0.7184, 0.2898, 0.9567], ["O", 0.6285, 0.6521, 0.7874], ["O", 0.7329, 0.8655, 0.2905], ["O", 0.4176, 0.0288, 0.2101], ["Si", 0.7426, 0.8747, 0.1613], ["Si", 0.2413, 0.3103, 0.7124], ["O", 0.2007, 0.8234, 0.4082], ["O", 0.5521, 0.9418, 0.3267], ["N", 0.5832, 0.1421, 0.2894], ["B", 0.3536, 0.4682, 0.5917], ["B", 0.63, 0.1009, 0.7369], ["B", 0.8873, 0.2367, 0.9322], ["B", 0.2581, 0.9552, 0.6271], ["O", 0.9961, 0.0042, 0.0156], ["O", 0.0597, 0.7542, 0.2712], ["Si", 0.0043, 0.6255, 0.2411], ["B", 0.5783, 0.4606, 0.3025], ["O", 0.9244, 0.343, 0.3657], ["O", 0.8386, 0.9593, 0.1141], ["N", 0.8895, 0.9664, 0.508], ["O", 0.3009, 0.1937, 0.6858], ["B", 0.4726, 0.4933, 0.9135], ["Si", 0.2397, 0.8721, 0.0264], ["B", 0.5463, 0.4342, 0.5852], ["O", 0.4993, 0.9186, 0.5803], ["N", 0.4842, 0.3917, 0.8364], ["N", 0.1801, 0.9246, 0.6868], ["N", 0.9826, 0.1747, 0.5052], ["Si", 0.9199, 0.4691, 0.4205], ["B", 0.1481, 0.4518, 0.1841], ["B", 0.4261, 0.0181, 0.1051], ["Si", 0.8361, 0.5066, 0.8909], ["O", 0.9193, 0.8137, 0.0213], ["O", 0.9909, 0.4552, 0.5342], ["N", 0.5401, 0.2798, 0.141], ["Si", 0.234, 0.9078, 0.8125], ["B", 0.5204, 0.3968, 0.1133], ["O", 0.0544, 0.4924, 0.729], ["O", 0.9547, 0.7762, 0.5026], ["B", 0.6386, 0.9117, 0.8587], ["N", 0.779, 0.6322, 0.932], ["B", 0.3551, 0.7329, 0.7697], ["N", 0.125, 0.3041, 0.6252], ["N", 0.3371, 0.6865, 0.5011], ["B", 0.7995, 0.9139, 0.5671], ["Si", 0.44, 0.9852, 0.9366], ["N", 0.5224, 0.4857, 0.1971], ["N", 0.2208, 0.3762, 0.1963], ["N", 0.4647, 0.5211, 0.5734], ["N", 0.071, 0.5287, 0.1667], ["O", 0.5687, 0.742, 0.5509], ["B", 0.9337, 0.0759, 0.5575], ["N", 0.8429, 0.1853, 0.8252], ["B", 0.975, 0.5727, 0.7316], ["N", 0.5307, 0.1069, 0.6653], ["O", 0.7022, 0.8213, 0.8809], ["B", 0.978, 0.5391, 0.0824], ["B", 0.566, 0.2331, 0.6703], ["N", 0.4978, 0.4224, 0.0072], ["N", 0.4713, 0.6062, 0.8919], ["N", 0.6054, 0.2573, 0.9642], ["B", 0.3118, 0.6873, 0.0986], ["Si", 0.8359, 0.7014, 0.0465], ["O", 0.7378, 0.7488, 0.1091], ["N", 0.9847, 0.6756, 0.6788], ["O", 0.2015, 0.6166, 0.3853], ["O", 0.2662, 0.4772, 0.5149], ["O", 0.9911, 0.2859, 0.9411], ["O", 0.6115, 0.5561, 0.369], ["O", 0.536, 0.913, 0.8925], ["O", 0.1552, 0.9303, 0.1005], ["N", 0.9535, 0.4859, 0.9816], ["B", 0.5874, 0.8587, 0.557], ["N", 0.262, 0.2765, 0.0183], ["B", 0.63, 0.9073, 0.2673], ["B", 0.4593, 0.5719, 0.1775], ["B", 0.6914, 0.1426, 0.3328], ["N", 0.918, 0.0863, 0.6711], ["B", 0.0961, 0.9597, 0.0054], ["O", 0.7898, 0.29, 0.5163]]}, "run_times": ["r²SCAN and HSE06 on the channel's crystal in our DFT code (8 atoms): 46 s on 16 vCPUs (Intel Xeon).", "melt, quench and vibrations of the glass with PET-MAD, 6 runs (139 atoms): 1,446 to 3,220 s each on 4 vCPUs (AMD EPYC, Intel Xeon).", "r²SCAN relaxation of the glass in our DFT code, 6 runs (139 atoms): 175 to 737 s each on 16 vCPUs (AMD EPYC, Intel Xeon).", "levels of the glass in our DFT code, once with HSE06 and twice with dielectric-dependent PBE0, 6 runs (139 atoms): 303 to 923 s each on 16 vCPUs (AMD EPYC, Intel Xeon).", "melt and quench of the insulator on the channel with PET-MAD, 10 runs (280 atoms): 1,276 to 3,582 s each on 16 vCPUs (AMD EPYC).", "r²SCAN relaxation of the stack in our DFT code, 10 runs (280 atoms): 317 to 791 s each on 16 vCPUs (AMD EPYC, Intel Xeon)."]}